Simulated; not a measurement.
{"what": "The least recoil energy that knocks O off a surface, as in sputtering and in the ion step of plasma atomic layer etching", "surface": "a rearranged form of fluorinated wurtzite ZnO(10-10), with F", "kick": "It's given to the O atom, along the outward normal.", "series": "Other records change the material, its ending, the modifier, its coverage, the kicked atoms or the angle.", "method": "Born–Oppenheimer molecular dynamics in plane-wave PAW DFT, with r²SCAN in VASP, a cutoff of 400 eV and no dipole correction. It has Γ alone, Gaussian smearing of 0.08 eV, whose free energy it follows, and the PAW files F, O and Zn.", "search": "The kicked atoms are given one common velocity, and the rest start still, at 0 K. Velocity Verlet moves them on VASP's forces, with no thermostat and a time step that keeps each move under about 0.1 Å. As bonds stretch, the electrons are solved again from spin-polarised starts, and a lower state is taken. A trial near the threshold then goes back to about where that state became the lower. The energy that it still gains is added to the outward motion of the kicked atoms and their ligands. A trial ends once the leading atom has turned back, or has come clear, with whatever it carries, by 2.5 Å more than the covalent radii's sum and at least 4 Å, or by 0.8 Å less once it's over the whole slab and pulled by under 0.2 eV/Å. One that does neither in 1.6 ps or 700 steps, or that nears the slab's next image, counts as not leaving. One that is clear counts as leaving if it has energy to spare. That is its kinetic energy along the normal, less the binding that remains and the numerical drift of the total energy, of which a hot molecule, or one with atoms that weren't kicked, is charged only its rise's share. The binding comes from the slab and the fragment calculated apart, each neutral and as it stands. Kicks are tried until one that takes it off and one that doesn't lie within 6%. That assumes that a stronger kick never does less, which can fail where the atom runs into others or can take them with it. Where that seemed likely, a weaker kick was tried too.", "limits": "This is one site and one direction, and counts only the first flight. What leaves is taken to be neutral, and the electrons stay in their lowest state that was found. Their total spin is free to change, which a real flight may be too quick for, and would then cost more. There are no vibrations, which would spread the threshold, and no spin–orbit coupling, which would lower it for a heavy open-shell atom. It isn't the ion energy at which sputtering begins, since an ion passes on only part of its energy, and that has to be turned outwards.", "check_against_measurements": "Three thresholds in r²SCAN were checked against electron-beam damage. A threshold's largest part is the energy to free an atom, which was checked by 24 elements' cohesive energies, without zero-point or spin–orbit terms. In r²SCAN those are a mean of 0.36 eV (6%) off, and the differences between elements 0.51 eV (25%), of which 94% have the right sign. The three thresholds meet the marks that were set beforehand, and those differences miss theirs, of 20%. Neither check has a surface of this sort, so it's unchecked.", "slab": "Zn₆₄F₃₂O₄₈, over 134 Å². The slab was cut from the bulk crystal, with 4 bilayers, of which the lowest 2 are held. Some of the top layer's O were each exchanged for two F, at places that were sought with the learned potential PET-MAD and ranked in r²SCAN+rVV10. That layer is an oxyfluoride, with about a quarter of the F below the surface. Its back has the same ending, which is held too. All that, and any count in its name, describes the surface as it was first made. A further search with nothing added, on learned potentials and then in DFT, found a rearranged form, which is the start here. Its energy against the first, in eV a cell, is -0.33 in r²SCAN+rVV10, +0.17 in RPBE and -0.14 in rev-vdW-DF2. Back bonds broken: 8 Zn–F and 6 Zn–O. New ones: 7 Zn–O and 8 Zn–F. A real surface needn't have this form. Its lattice is r²SCAN+rVV10's, from our DFT code. Its free atoms were relaxed in r²SCAN in VASP, to a largest force of 0.04 eV/Å.", "threshold_in_r²SCAN": {"eV": 7.09, "between_eV": [6.904, 7.284], "found": "as the middle of those two kicks, to within 2.7%", "the_O_leaves_just_above_it_as": "O", "ratio_to_the_frozen_removal_energy": 1.06}, "the_kicked_atoms": {"about": "In r²SCAN, before the kick. Bonds are judged by distance, up to 1.25 times the covalent radii's sum, but none is counted between a compound's cations, and only one for an H on a non-metal. Bader's charges scatter by about 0.1 e between like atoms.", "kicked_mass_Da": 16.0, "depth_of_the_O_under_the_highest_atom_Å": 1.73, "bonds_to_the_rest_Å": {"O–Zn": [1.85, 1.89, 1.93]}, "Bader_charges_e": {"the_kicked_O": -1.2, "mean_of_the_atoms_that_hold_it": {"Zn": 1.35}}, "the_slab's_gap_on_these_k_points_eV": 1.81}, "frozen_removal_energy": {"about": "The energy to take the kicked atoms far away with every atom frozen, theirs and the slab's, as single points on the r²SCAN structure. The slab and the free atoms are each neutral, and each the lowest that a few starting spins led to. The other methods start from r²SCAN's electronic states, and only rVV10 has long-range dispersion. Nothing relaxes, so it's more than a desorption energy.", "eV": {"r²SCAN": 6.69, "r²SCAN+rVV10": 6.77, "PBEsol": 6.89, "RPBE": 5.89, "HSE06": 6.41}, "the_methods": "agree that it costs energy", "spread_eV": 0.99, "spread_%_of_r²SCAN's": 14.8, "moments_in_r²SCAN_μB": {"free O": 2, "the slab that is left": 0.0}}, "trials_in_r²SCAN": [{"kick_eV": 6.904, "outcome": "the O turned back", "after_fs": 141, "steps_calculated": 63, "highest_rise_Å": 2.86, "gained_by_changes_of_spin_state_eV": 0.12, "drift_of_the_total_energy_%_of_the_kick": 1.5}, {"kick_eV": 7.284, "outcome": "O leaves", "after_fs": 115, "steps_calculated": 57, "highest_rise_Å": 3.98, "kinetic_energy_along_the_normal_eV": 0.3, "binding_that_remains_eV": 0.06, "spare_eV": 0.17, "gained_by_changes_of_spin_state_eV": 0.03, "drift_of_the_total_energy_%_of_the_kick": 1.0}, {"kick_eV": 9.672, "outcome": "O leaves", "after_fs": 44, "steps_calculated": 41, "highest_rise_Å": 3.3, "kinetic_energy_along_the_normal_eV": 2.91, "binding_that_remains_eV": 0.09, "spare_eV": 2.74, "gained_by_changes_of_spin_state_eV": 0.1, "drift_of_the_total_energy_%_of_the_kick": 0.8}], "the_slowest_flight_that_left": {"about": "In r²SCAN, after the kick of 7.284 eV. The rise, the kinetic energy and the pull are along the normal, for the centre of mass of the kicked atoms with any ligands that hung on them, less any that have broken away. Their moment is that within the PAW spheres, which hold only part of it.", "columns": ["fs", "rise_Å", "kinetic_energy_eV", "the_cell's_potential_energy_eV", "pull_back_eV_per_Å", "moment_μB"], "rows": [[5.88, 0.54, 6.25, 1.06, 3.52, 0.0], [12.64, 1.07, 3.93, 3.33, 4.9, 0.0], [20.09, 1.5, 2.0, 5.12, 3.48, 0.47], [32.65, 2.03, 1.11, 5.94, 1.2, 1.29], [49.0, 2.54, 0.63, 6.31, 0.65, 1.43], [70.0, 3.06, 0.41, 6.49, 0.24, 1.54], [91.0, 3.5, 0.34, 6.57, 0.11, 1.57]], "hardest_pull_eV_per_Å": 4.93, "at_a_rise_of_Å": 1.15, "as_O_comes_clear": {"angle_from_the_normal_deg": 28, "kinetic_energy_of_its_sideways_motion_eV": 0.08, "kinetic_energy_of_the_slab_eV": 0.32, "largest_move_of_an_atom_of_the_slab_Å": 0.43}}, "least_energy_of_a_particle_that_could_give_the_kick": {"about": "By the kinematics of one elastic head-on collision, from the r²SCAN threshold. They hold only for one direct hit from behind the atom, as by an electron that has crossed a thin foil, and aren't thresholds for a plasma's ions.", "an_ion_eV": {"He": 11.1, "Ne": 7.19, "Ar": 8.69, "Kr": 13.2, "Xe": 18.3}, "an_electron_keV": 49.3}, "tests_of_the_method": {"The frozen removal energy in r²SCAN on a shifted 2×2 mesh": {"eV": 6.85, "difference_eV": 0.16, "difference_%": 2.3}}, "structure": {"about": "In Å, with atoms counted from 0.", "cell": [[12.903, 0.0, 0.0], [0.0, 10.392, 0.0], [0.0, 0.0, 26.8]], "symbols": ["F", "F", "F", "F", "F", "F", "F", "F", "Zn", "Zn", "Zn", "Zn", "Zn", "Zn", "Zn", "Zn", "O", "O", "O", "O", "F", "F", "F", "F", "O", "O", "O", "O", "Zn", "Zn", "Zn", "Zn", "Zn", "Zn", "Zn", "Zn", "F", "F", "F", "F", "Zn", "Zn", "Zn", "Zn", "O", "O", "O", "O", "O", "O", "O", "O", "Zn", "Zn", "Zn", "Zn", "Zn", "Zn", "Zn", "Zn", "Zn", "Zn", "Zn", "Zn", "O", "O", "O", "O", "O", "O", "O", "O", "O", "O", "O", "O", "O", "O", "O", "O", "Zn", "Zn", "Zn", "Zn", "Zn", "Zn", "Zn", "Zn", "Zn", "Zn", "Zn", "Zn", "O", "O", "O", "O", "O", "O", "O", "O", "Zn", "Zn", "Zn", "Zn", "F", "F", "F", "Zn", "Zn", "Zn", "Zn", "Zn", "Zn", "Zn", "Zn", "O", "O", "Zn", "Zn", "Zn", "Zn", "Zn", "Zn", "Zn", "Zn", "O", "F", "F", "F", "F", "F", "F", "O", "F", "O", "F", "O", "F", "F", "F", "O", "F", "F", "O"], "positions": [[0.228, 5.084, 2.0], [0.231, 10.291, 2.0], [6.679, 10.28, 2.001], [6.679, 5.086, 2.002], [3.348, 4.795, 2.56], [3.35, 9.99, 2.565], [9.8, 4.792, 2.568], [9.803, 9.985, 2.575], [11.598, 0.092, 3.164], [5.142, 5.278, 3.165], [5.143, 0.086, 3.165], [11.596, 5.282, 3.166], [1.609, 5.006, 3.352], [1.609, 10.204, 3.354], [8.059, 5.004, 3.354], [8.057, 10.197, 3.355], [4.894, 1.881, 3.752], [11.345, 1.885, 3.753], [4.891, 7.072, 3.755], [11.343, 7.074, 3.755], [8.106, 1.809, 3.923], [8.105, 7.008, 3.924], [1.655, 7.01, 3.924], [1.657, 1.815, 3.924], [0.065, 9.74, 4.562], [6.515, 4.541, 4.564], [6.512, 9.736, 4.564], [0.067, 4.546, 4.565], [12.815, 7.821, 4.645], [6.362, 7.818, 4.645], [6.365, 2.623, 4.646], [12.816, 2.628, 4.646], [3.392, 7.582, 4.68], [9.842, 7.583, 4.68], [9.843, 2.387, 4.68], [3.394, 2.386, 4.68], [2.96, 4.326, 4.984], [2.952, 9.521, 4.988], [9.396, 4.321, 4.989], [9.393, 9.515, 4.994], [0.011, 10.362, 6.412], [6.464, 5.165, 6.413], [6.462, 10.361, 6.413], [0.012, 5.168, 6.414], [0.014, 1.943, 6.505], [0.015, 7.14, 6.506], [6.466, 7.138, 6.506], [6.466, 1.941, 6.506], [9.68, 1.92, 6.573], [3.229, 1.921, 6.574], [3.228, 7.118, 6.574], [9.68, 7.115, 6.574], [3.212, 5.186, 6.766], [9.664, 5.185, 6.766], [3.213, 10.382, 6.767], [9.664, 10.382, 6.767], [1.595, 2.583, 7.441], [8.047, 7.78, 7.441], [8.046, 2.583, 7.441], [1.595, 7.781, 7.441], [11.326, 7.766, 7.447], [4.876, 7.765, 7.447], [4.875, 2.57, 7.447], [11.327, 2.569, 7.447], [11.336, 4.541, 7.481], [11.336, 9.738, 7.481], [4.884, 4.542, 7.481], [4.884, 9.737, 7.481], [1.552, 4.545, 7.519], [1.551, 9.742, 7.519], [8.002, 4.544, 7.52], [8.002, 9.741, 7.52], [8.008, 1.959, 9.364], [8.039, 7.165, 9.313], [1.623, 7.173, 9.37], [1.573, 1.948, 9.325], [4.833, 7.181, 9.369], [4.801, 1.895, 9.289], [11.303, 7.165, 9.316], [11.339, 1.948, 9.303], [11.297, 10.384, 9.358], [4.845, 10.299, 9.396], [11.309, 5.191, 9.338], [4.916, 5.208, 9.359], [1.61, 5.198, 9.371], [8.04, 5.191, 9.406], [7.971, 10.375, 9.393], [1.602, 10.371, 9.398], [9.668, 7.86, 10.129], [3.227, 7.73, 10.398], [9.679, 2.581, 10.117], [3.215, 2.616, 10.139], [9.698, 4.523, 10.24], [3.25, 4.572, 10.286], [3.206, 9.713, 10.325], [9.653, 9.807, 10.306], [6.437, 9.776, 10.42], [0.008, 4.47, 10.222], [6.452, 4.491, 10.318], [-0.023, 9.773, 10.357], [0.0, 2.496, 10.408], [6.466, 7.787, 10.373], [6.371, 2.56, 10.279], [-0.008, 7.793, 10.314], [9.629, 6.955, 11.88], [10.309, 1.947, 11.898], [2.822, 1.758, 11.928], [3.426, 10.256, 12.199], [9.684, 4.893, 12.175], [9.577, 10.438, 12.183], [3.419, 5.194, 12.159], [12.801, 0.087, 12.172], [6.444, -0.052, 12.373], [6.452, 5.029, 12.273], [12.879, 5.116, 12.012], [0.045, 2.0, 12.331], [-0.064, 7.07, 12.108], [7.99, 7.27, 13.503], [8.162, 2.787, 13.881], [1.507, 7.582, 13.177], [1.525, 2.472, 13.553], [11.564, 2.881, 13.633], [5.056, 7.717, 13.25], [4.854, 2.762, 13.759], [11.485, 6.854, 13.645], [6.536, 6.995, 12.115], [5.521, 1.858, 11.975], [6.4, 7.35, 14.666], [6.486, 2.164, 14.6], [7.961, 1.284, 12.43], [9.91, 2.291, 14.488], [8.158, 9.241, 12.957], [11.355, 4.801, 13.143], [11.207, 9.734, 12.991], [4.881, 9.634, 13.163], [3.181, 2.124, 14.456], [3.221, 7.162, 12.373], [13.156, 7.325, 14.639], [1.668, 4.439, 12.887], [9.734, 7.126, 14.387], [8.098, 4.497, 13.096], [1.579, 9.652, 12.957], [0.146, 2.753, 14.89], [4.837, 4.522, 13.15]], "held_atoms": [0, 1, 2, 3, 4, 5, 6, 7, 8, 9, 10, 11, 12, 13, 14, 15, 16, 17, 18, 19, 20, 21, 22, 23, 24, 25, 26, 27, 28, 29, 30, 31, 32, 33, 34, 35, 36, 37, 38, 39, 40, 41, 42, 43, 44, 45, 46, 47, 48, 49, 50, 51, 52, 53, 54, 55, 56, 57, 58, 59, 60, 61, 62, 63, 64, 65, 66, 67, 68, 69, 70, 71], "kicked_atoms": [134], "direction_of_the_kick": [0, 0, 1], "moves_of_over_0.2_Å_by_the_end_of_the_trial_at_7.284_eV": {"F 106": [0.1, -0.16, 0.1], "Zn 107": [0.31, -0.19, 0.23], "Zn 112": [-0.28, -0.18, 0.07], "Zn 122": [0.01, 0.37, 0.14], "F 127": [-0.14, 0.22, 0.09], "O 134": [-0.23, -0.64, 3.98]}}, "run_times": ["r²SCAN relaxation in VASP (144 atoms): 1,001 s on 32 vCPUs (Intel Xeon).", "single point in VASP (r²SCAN), 6 runs (143 to 144 atoms): 192 to 1,038 s each on 32 vCPUs (AMD EPYC, Intel Xeon).", "single points of a free atom or molecule in VASP, in several spin states (r²SCAN) (1 atoms): 37 s on 16 vCPUs (AMD EPYC).", "a leg of a r²SCAN trajectory in VASP, 11 runs (144 atoms): 2,644 to 6,089 s each on 32 vCPUs (AMD EPYC, Intel Xeon).", "single points in VASP (r²SCAN, r²SCAN+rVV10, PBEsol, RPBE), 2 runs (143 to 144 atoms): 363 to 382 s each on 32 vCPUs (AMD EPYC).", "single points of a free atom or molecule in VASP, in several spin states (r²SCAN, r²SCAN+rVV10, PBEsol, RPBE) (1 atoms): 45 s on 16 vCPUs (AMD EPYC).", "r²SCAN single point in VASP, with Bader's charges by critic2 (144 atoms): 342 s on 32 vCPUs (AMD EPYC).", "single points in VASP (r²SCAN, HSE06), 2 runs (143 to 144 atoms): 1,824 to 2,578 s each on 32 vCPUs (AMD EPYC, Intel Xeon).", "single points of a free atom or molecule in VASP, in several spin states (r²SCAN, HSE06) (1 atoms): 55 s on 16 vCPUs (AMD EPYC)."]}